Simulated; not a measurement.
{"material": "amorphous Sn₀.₆Nb₀.₄O₁.₃₄N₀.₅₇ on Si", "family": "amorphous insulators on silicon, germanium and other cubic channels", "design": {"channel": "Si", "host": "Sn", "guest": "Nb", "share": 0.4, "nitrogen": 0.3}, "what": "one periodic stack of amorphous Sn₀.₆Nb₀.₄O₁.₃₄N₀.₅₇ and Si(001), with two interfaces", "formula": "Nb17Sn25N29O65Si88", "method": "A stack is periodic, with two abrupt interfaces on Si(001), and has no native oxide, interlayer, hydrogen or fixed charge. The insulator has just enough extra anions to take the electrons of the faces' cut bonds. The insulator was melted and quenched between the faces by the learned potential PET-MAD, with every mass set to 25 u, under restraints that keep the channel whole, its back bonds free of anions, the anions apart and the film unpolarised. Then r²SCAN relaxed it for up to about eight steps at one k-point, with the channel's inner planes held, and lined up the two sides by the potentials at their atoms. The insulator's edges are medians over 5 cells of the glass alone, which PET-MAD quenched and r²SCAN relaxed. They are from PBE0 with 1/ε∞ of exact exchange, in one snapshot of PET-MAD's zero-point and 300 K vibrations. The channel's edges are HSE06's at r²SCAN's lattice, with the valence edge raised as spin–orbit coupling raises r²SCAN's. The code is our DFT code, but for the channel's lattice and spin–orbit shift and the glass's ε∞, which are VASP's.", "check_against_measurements": {"summary": "This method failed its check, against internal photoemission from one group on 12 channels and photoemission from seven groups on silicon. Between channels, a change in the insulator's conduction edge over the channel's valence edge was 0.68 eV off (root mean square), where 0.5 was allowed and predicting no change gives 0.70. A change of insulator was 0.69 eV off for electrons, against 0.64, and 0.87 for holes, against 0.92. Without silica, both were about twice as far off as predicting no change. Against internal photoemission, the conduction edges of insulators other than silica lay 0.5 eV too low on silicon, on average, and 0.5 eV too high on germanium. Barriers for holes were 0.7 eV too high on average, and Al₂O₃'s and HfO₂'s on silicon 0.9 to 2.3 eV too high. Nine of the alloy channels weren't compared, SiGe among them. The channel's gap, which the barrier for electrons subtracts, is unchecked, as are the density, the permittivity and the bonds.", "properties": {}}, "caveats": ["The potential feels no long-range field, and it sets where the ions near the interface end up, and so the interface's dipole. Melting eight pairs again in r²SCAN moved their mean barriers by up to 0.7 eV, and the standard errors leave that out.", "A stack has a gap if r²SCAN gives it over 0.3 eV at its one k-point. The others are averaged in, and the mean is unsound if they are the majority.", "By our own rule, a cell is partly crystallised if its cations' strongest Bragg peak is over half a perfect crystal's. Glassy ones have 0.15 to 0.4 of it, and some lie between.", "The hybrid's gaps of these glasses can miss those of real films by about 2 eV either way. Silica's is 9.9 eV against a measured 8.9 (Afanas'ev and Stesmans, 2000)."], "this_stack": {"electron_barrier_ev": null, "hole_barrier_ev": null, "r2scan_gap_at_one_k_point_ev": 0.018}, "mean_of_all_stacks": {"electron_barrier_ev": null, "hole_barrier_ev": null, "percent_with_a_gap": 30.0}, "partly_crystallised": false, "strongest_bragg_peak_of_the_cations": 0.264, "mean_atom_of_the_channel_faces": {"bonds_to_insulator_anions": 2.125, "bonds_to_insulator_cations": 0.0, "bonds_along_the_face": 0.0, "share_with_under_four_bonds": 0.0}, "largest_force_left_ev_angstrom": 0.11, "quench_ps": 15.0, "structure_from_learned_potential": {"lattice_angstrom": [[10.88, 0.0, 0.0], [0.0, 10.88, 0.0], [0.0, 0.0, 32.183]], "sites_fractional": [["Si", 0.974, 0.9879, 0.422], ["Si", 0.2695, 0.2591, 0.4256], ["Si", 0.9894, 0.48, 0.426], ["Si", 0.2779, 0.7599, 0.4275], ["Si", 0.4961, 0.9489, 0.428], ["Si", 0.776, 0.263, 0.4128], ["Si", 0.467, 0.4763, 0.4196], ["Si", 0.7668, 0.7745, 0.4181], ["Si", 0.1343, 0.3751, 0.3817], ["Si", 0.38, 0.109, 0.3864], ["Si", 0.1338, 0.8777, 0.3861], ["Si", 0.3653, 0.6223, 0.3783], ["Si", 0.622, 0.3762, 0.3789], ["Si", 0.8817, 0.1204, 0.3736], ["Si", 0.6222, 0.8685, 0.3749], ["Si", 0.8839, 0.6255, 0.3822], ["Si", 0.0073, 0.2554, 0.3375], ["Si", 0.2507, 0.0005, 0.3402], ["Si", 0.0069, 0.7536, 0.3406], ["Si", 0.2461, 0.4983, 0.3366], ["Si", 0.4972, 0.242, 0.3401], ["Si", 0.747, 0.9986, 0.3357], ["Si", 0.4949, 0.743, 0.3365], ["Si", 0.752, 0.5041, 0.3389], ["Si", 0.125, 0.125, 0.2958], ["Si", 0.375, 0.375, 0.2958], ["Si", 0.125, 0.625, 0.2958], ["Si", 0.375, 0.875, 0.2958], ["Si", 0.625, 0.125, 0.2958], ["Si", 0.875, 0.375, 0.2958], ["Si", 0.625, 0.625, 0.2958], ["Si", 0.875, 0.875, 0.2958], ["Si", 0.0, 0.0, 0.2535], ["Si", 0.25, 0.25, 0.2535], ["Si", 0.0, 0.5, 0.2535], ["Si", 0.25, 0.75, 0.2535], ["Si", 0.5, 0.0, 0.2535], ["Si", 0.75, 0.25, 0.2535], ["Si", 0.5, 0.5, 0.2535], ["Si", 0.75, 0.75, 0.2535], ["Si", 0.125, 0.375, 0.2113], ["Si", 0.375, 0.125, 0.2113], ["Si", 0.125, 0.875, 0.2113], ["Si", 0.375, 0.625, 0.2113], ["Si", 0.625, 0.375, 0.2113], ["Si", 0.875, 0.125, 0.2113], ["Si", 0.625, 0.875, 0.2113], ["Si", 0.875, 0.625, 0.2113], ["Si", 0.0, 0.25, 0.169], ["Si", 0.25, 0.0, 0.169], ["Si", 0.0, 0.75, 0.169], ["Si", 0.25, 0.5, 0.169], ["Si", 0.5, 0.25, 0.169], ["Si", 0.75, 0.0, 0.169], ["Si", 0.5, 0.75, 0.169], ["Si", 0.75, 0.5, 0.169], ["Si", 0.125, 0.125, 0.1268], ["Si", 0.375, 0.375, 0.1268], ["Si", 0.125, 0.625, 0.1268], ["Si", 0.375, 0.875, 0.1268], ["Si", 0.625, 0.125, 0.1268], ["Si", 0.875, 0.375, 0.1268], ["Si", 0.625, 0.625, 0.1268], ["Si", 0.875, 0.875, 0.1268], ["Si", 0.9959, 0.0022, 0.0836], ["Si", 0.254, 0.2479, 0.0864], ["Si", 0.999, 0.5027, 0.084], ["Si", 0.2466, 0.7548, 0.08], ["Si", 0.498, 0.0008, 0.0843], ["Si", 0.7436, 0.253, 0.0809], ["Si", 0.4973, 0.5062, 0.0825], ["Si", 0.7531, 0.748, 0.0832], ["Si", 0.13, 0.3738, 0.0469], ["Si", 0.3624, 0.1147, 0.0438], ["Si", 0.1137, 0.8824, 0.0373], ["Si", 0.3803, 0.6346, 0.0366], ["Si", 0.6136, 0.3798, 0.0373], ["Si", 0.8718, 0.1259, 0.0396], ["Si", 0.6336, 0.887, 0.045], ["Si", 0.8848, 0.6299, 0.0384], ["Si", 0.0253, 0.2386, 0.0031], ["Si", 0.2222, 0.0302, 0.9958], ["Si", 0.9658, 0.7825, 0.9897], ["Si", 0.263, 0.4785, 0.002], ["Si", 0.4864, 0.3072, 0.9785], ["Si", 0.7592, 0.9868, 0.9959], ["Si", 0.5103, 0.691, 0.9753], ["Si", 0.732, 0.5284, 0.9996], ["O", 0.3503, 0.366, 0.9844], ["N", 0.862, 0.8001, 0.8782], ["O", 0.6757, 0.0874, 0.7806], ["O", 0.4925, 0.4834, 0.8502], ["O", 0.9546, 0.9372, 0.6071], ["N", 0.7162, 0.8591, 0.6168], ["O", 0.0186, 0.6901, 0.7428], ["Nb", 0.6674, 0.5238, 0.5659], ["N", 0.8734, 0.595, 0.8091], ["O", 0.2873, 0.4161, 0.6211], ["O", 0.749, 0.4832, 0.9505], ["Sn", 0.3947, 0.8985, 0.9169], ["Nb", 0.5344, 0.7046, 0.4842], ["O", 0.3424, 0.6492, 0.8225], ["O", 0.6749, 0.1246, 0.6836], ["N", 0.4123, 0.8235, 0.4472], ["Nb", 0.5991, 0.5259, 0.6746], ["N", 0.5557, 0.695, 0.5406], ["O", 0.7688, 0.2326, 0.9142], ["Sn", 0.9989, 0.5148, 0.7724], ["N", 0.0016, 0.5054, 0.4783], ["Sn", 0.0951, 0.1385, 0.5138], ["Sn", 0.1232, 0.608, 0.5109], ["O", 0.4842, 0.2357, 0.6291], ["O", 0.2238, 0.3563, 0.7144], ["O", 0.0254, 0.6953, 0.555], ["Sn", 0.4585, 0.126, 0.5749], ["N", 0.5093, 0.5406, 0.4664], ["Nb", 0.7887, 0.0402, 0.7405], ["Sn", 0.6819, 0.2436, 0.6337], ["N", 0.9086, 0.922, 0.7004], ["O", 0.5592, 0.631, 0.7833], ["O", 0.7835, 0.6538, 0.5748], ["N", 0.3867, 0.354, 0.4407], ["O", 0.7401, 0.4499, 0.8702], ["O", 0.588, 0.9875, 0.4653], ["Sn", 0.3169, 0.5159, 0.736], ["Sn", 0.3561, 0.3153, 0.6672], ["Nb", 0.0358, 0.8523, 0.7518], ["Sn", 0.9493, 0.3294, 0.5951], ["Nb", 0.2838, 0.9029, 0.5819], ["O", 0.0346, 0.74, 0.9483], ["O", 0.4094, 0.8491, 0.8535], ["N", 0.5409, 0.3354, 0.929], ["O", 0.0794, 0.1684, 0.6756], ["Nb", 0.8379, 0.6231, 0.8629], ["N", 0.6438, 0.1227, 0.5833], ["Sn", 0.8731, 0.9476, 0.8411], ["Sn", 0.3723, 0.5501, 0.5908], ["O", 0.2284, 0.4913, 0.8871], ["Nb", 0.23, 0.7728, 0.8411], ["N", 0.6448, 0.6747, 0.8753], ["N", 0.8088, 0.9525, 0.5362], ["O", 0.1514, 0.8677, 0.7988], ["N", 0.675, 0.2961, 0.4854], ["O", 0.4197, 0.9161, 0.727], ["Sn", 0.0439, 0.9923, 0.6618], ["Sn", 0.4905, 0.3517, 0.4971], ["Nb", 0.0429, 0.2688, 0.7251], ["O", 0.4115, 0.1009, 0.7962], ["N", 0.9646, 0.3227, 0.9644], ["O", 0.5909, 0.2115, 0.8545], ["N", 0.3629, 0.6908, 0.7204], ["O", 0.2789, 0.9834, 0.9529], ["N", 0.8479, 0.8994, 0.4339], ["Sn", 0.5416, 0.7927, 0.5985], ["N", 0.8406, 0.8676, 0.9737], ["Sn", 0.306, 0.4552, 0.8347], ["N", 0.7361, 0.2058, 0.4632], ["O", 0.3856, 0.3852, 0.7793], ["O", 0.992, 0.3141, 0.8755], ["Sn", 0.7774, 0.8045, 0.6765], ["O", 0.1555, 0.1604, 0.7616], ["Nb", 0.7827, 0.0163, 0.5886], ["O", 0.5019, 0.1592, 0.9721], ["O", 0.6909, 0.7305, 0.4592], ["Sn", 0.7698, 0.0163, 0.4799], ["Sn", 0.513, 0.0426, 0.6938], ["Nb", 0.0614, 0.2364, 0.8315], ["O", 0.99, 0.4296, 0.7151], ["O", 0.1527, 0.9082, 0.7116], ["N", 0.4544, 0.4543, 0.6951], ["O", 0.1763, 0.5439, 0.9691], ["O", 0.1941, 0.6889, 0.4607], ["O", 0.2707, 0.5489, 0.5384], ["Sn", 0.5565, 0.0349, 0.8297], ["Sn", 0.7189, 0.8537, 0.9205], ["O", 0.4839, 0.0446, 0.8915], ["Sn", 0.1257, 0.6154, 0.916], ["O", 0.2343, 0.2786, 0.8299], ["O", 0.8594, 0.1705, 0.6178], ["O", 0.4506, 0.9334, 0.6473], ["O", 0.0027, 0.0744, 0.843], ["Nb", 0.9076, 0.7619, 0.5904], ["N", 0.5597, 0.5775, 0.6178], ["N", 0.8863, 0.9333, 0.7783], ["O", 0.7074, 0.9891, 0.8674], ["O", 0.6947, 0.0314, 0.9513], ["O", 0.9201, 0.7075, 0.6434], ["O", 0.0961, 0.6816, 0.8535], ["O", 0.9764, 0.0637, 0.4662], ["N", 0.8807, 0.3671, 0.4292], ["O", 0.1845, 0.894, 0.6358], ["O", 0.1841, 0.5224, 0.7823], ["Nb", 0.3225, 0.2122, 0.7661], ["O", 0.1219, 0.1364, 0.9838], ["O", 0.4587, 0.9333, 0.5625], ["O", 0.4625, 0.5868, 0.9429], ["N", 0.3573, 0.7383, 0.6105], ["O", 0.6469, 0.652, 0.9917], ["N", 0.6627, 0.6764, 0.7011], ["O", 0.6594, 0.9172, 0.7163], ["O", 0.8901, 0.1741, 0.7282], ["Nb", 0.605, 0.1724, 0.9171], ["O", 0.5752, 0.856, 0.8006], ["Sn", 0.6418, 0.3679, 0.8184], ["Nb", 0.8483, 0.3668, 0.4922], ["Nb", 0.879, 0.37, 0.92], ["O", 0.746, 0.3839, 0.5897], ["O", 0.952, 0.5394, 0.9021], ["N", 0.5388, 0.8244, 0.9477], ["Nb", 0.523, 0.7058, 0.8336], ["Sn", 0.5366, 0.771, 0.7407], ["O", 0.5053, 0.4418, 0.5521], ["O", 0.7062, 0.3914, 0.6697], ["O", 0.2849, 0.0797, 0.5881], ["O", 0.2027, 0.8649, 0.537], ["O", 0.2464, 0.7825, 0.902], ["N", 0.9942, 0.3249, 0.787], ["O", 0.1811, 0.2085, 0.4608], ["Sn", 0.5886, 0.5033, 0.907], ["N", 0.3903, 0.1778, 0.711], ["Sn", 0.3119, 0.8256, 0.6794], ["O", 0.7452, 0.4999, 0.5143], ["N", 0.939, 0.2727, 0.5297], ["O", 0.4157, 0.2047, 0.5219]]}, "structure_after_r2scan": {"lattice_angstrom": [[10.88, 0.0, 0.0], [0.0, 10.88, 0.0], [0.0, 0.0, 32.183]], "sites_fractional": [["Si", 0.9749, 0.9832, 0.4242], ["Si", 0.2697, 0.2591, 0.4267], ["Si", 0.9875, 0.4744, 0.4276], ["Si", 0.2789, 0.7578, 0.4286], ["Si", 0.5007, 0.9469, 0.431], ["Si", 0.7727, 0.2572, 0.416], ["Si", 0.468, 0.4753, 0.4211], ["Si", 0.768, 0.7702, 0.42], ["Si", 0.1332, 0.3735, 0.3823], ["Si", 0.382, 0.1082, 0.3878], ["Si", 0.1351, 0.8766, 0.3873], ["Si", 0.3661, 0.62, 0.3796], ["Si", 0.622, 0.374, 0.381], ["Si", 0.8808, 0.1162, 0.3761], ["Si", 0.6243, 0.8671, 0.3765], ["Si", 0.8841, 0.622, 0.3833], ["Si", 0.0047, 0.2527, 0.3383], ["Si", 0.2518, 0.0002, 0.3409], ["Si", 0.0062, 0.7523, 0.3412], ["Si", 0.2455, 0.4975, 0.3371], ["Si", 0.4973, 0.2423, 0.3407], ["Si", 0.747, 0.9978, 0.3364], ["Si", 0.4952, 0.7435, 0.3374], ["Si", 0.7512, 0.5017, 0.3397], ["Si", 0.125, 0.125, 0.2958], ["Si", 0.375, 0.375, 0.2958], ["Si", 0.125, 0.625, 0.2958], ["Si", 0.375, 0.875, 0.2958], ["Si", 0.625, 0.125, 0.2958], ["Si", 0.875, 0.375, 0.2958], ["Si", 0.625, 0.625, 0.2958], ["Si", 0.875, 0.875, 0.2958], ["Si", 0.0, 0.0, 0.2535], ["Si", 0.25, 0.25, 0.2535], ["Si", 0.0, 0.5, 0.2535], ["Si", 0.25, 0.75, 0.2535], ["Si", 0.5, 0.0, 0.2535], ["Si", 0.75, 0.25, 0.2535], ["Si", 0.5, 0.5, 0.2535], ["Si", 0.75, 0.75, 0.2535], ["Si", 0.125, 0.375, 0.2113], ["Si", 0.375, 0.125, 0.2113], ["Si", 0.125, 0.875, 0.2113], ["Si", 0.375, 0.625, 0.2113], ["Si", 0.625, 0.375, 0.2113], ["Si", 0.875, 0.125, 0.2113], ["Si", 0.625, 0.875, 0.2113], ["Si", 0.875, 0.625, 0.2113], ["Si", 0.0, 0.25, 0.169], ["Si", 0.25, 0.0, 0.169], ["Si", 0.0, 0.75, 0.169], ["Si", 0.25, 0.5, 0.169], ["Si", 0.5, 0.25, 0.169], ["Si", 0.75, 0.0, 0.169], ["Si", 0.5, 0.75, 0.169], ["Si", 0.75, 0.5, 0.169], ["Si", 0.125, 0.125, 0.1268], ["Si", 0.375, 0.375, 0.1268], ["Si", 0.125, 0.625, 0.1268], ["Si", 0.375, 0.875, 0.1268], ["Si", 0.625, 0.125, 0.1268], ["Si", 0.875, 0.375, 0.1268], ["Si", 0.625, 0.625, 0.1268], ["Si", 0.875, 0.875, 0.1268], ["Si", 0.9949, 0.0023, 0.084], ["Si", 0.2569, 0.2466, 0.0857], ["Si", 0.9998, 0.5026, 0.0844], ["Si", 0.2436, 0.7563, 0.0805], ["Si", 0.4958, 0.9998, 0.0854], ["Si", 0.744, 0.253, 0.0823], ["Si", 0.4964, 0.5084, 0.0839], ["Si", 0.7546, 0.7451, 0.0834], ["Si", 0.1298, 0.3737, 0.0478], ["Si", 0.3686, 0.1127, 0.0409], ["Si", 0.1055, 0.8785, 0.0371], ["Si", 0.3787, 0.636, 0.0387], ["Si", 0.6185, 0.3859, 0.0406], ["Si", 0.8698, 0.1256, 0.0408], ["Si", 0.6332, 0.8861, 0.0474], ["Si", 0.8868, 0.629, 0.0379], ["Si", 0.024, 0.237, 0.0056], ["Si", 0.2164, 0.0244, 0.9991], ["Si", 0.9585, 0.7852, 0.9902], ["Si", 0.2605, 0.4852, 0.005], ["Si", 0.484, 0.3089, 0.9889], ["Si", 0.7513, 0.9884, 0.9982], ["Si", 0.5113, 0.686, 0.9791], ["Si", 0.7341, 0.5263, 0.0017], ["O", 0.3527, 0.3785, 0.9866], ["N", 0.8609, 0.7871, 0.878], ["O", 0.6847, 0.0775, 0.7848], ["O", 0.4923, 0.4641, 0.856], ["O", 0.9545, 0.9488, 0.6098], ["N", 0.711, 0.8693, 0.6207], ["O", 0.0256, 0.6845, 0.7461], ["Nb", 0.6663, 0.5246, 0.5646], ["N", 0.8723, 0.5854, 0.8103], ["O", 0.2906, 0.4237, 0.626], ["O", 0.7493, 0.4751, 0.9526], ["Sn", 0.3943, 0.8974, 0.9202], ["Nb", 0.5326, 0.7047, 0.4845], ["O", 0.3477, 0.6392, 0.8276], ["O", 0.6791, 0.1266, 0.6866], ["N", 0.4138, 0.8219, 0.4492], ["Nb", 0.6025, 0.5271, 0.6764], ["N", 0.5496, 0.6903, 0.5428], ["O", 0.7841, 0.2229, 0.912], ["Sn", 0.0027, 0.5105, 0.774], ["N", 0.002, 0.4974, 0.4802], ["Sn", 0.1019, 0.1351, 0.5142], ["Sn", 0.1211, 0.6034, 0.5108], ["O", 0.4884, 0.2358, 0.6328], ["O", 0.2292, 0.3537, 0.7186], ["O", 0.0201, 0.7003, 0.553], ["Sn", 0.4619, 0.1291, 0.5767], ["N", 0.5069, 0.5407, 0.4688], ["Nb", 0.7942, 0.0343, 0.7422], ["Sn", 0.6863, 0.2485, 0.6355], ["N", 0.9126, 0.9177, 0.703], ["O", 0.5652, 0.6296, 0.7867], ["O", 0.7743, 0.6632, 0.5756], ["N", 0.3844, 0.356, 0.4433], ["O", 0.7365, 0.4417, 0.8726], ["O", 0.5915, 0.9772, 0.4702], ["Sn", 0.3207, 0.5153, 0.7394], ["Sn", 0.3626, 0.3187, 0.6699], ["Nb", 0.0402, 0.848, 0.7538], ["Sn", 0.9511, 0.3299, 0.5942], ["Nb", 0.2865, 0.9079, 0.5864], ["O", 0.0257, 0.7423, 0.9484], ["O", 0.4102, 0.8414, 0.8567], ["N", 0.5484, 0.3059, 0.9392], ["O", 0.0855, 0.1608, 0.6791], ["Nb", 0.8359, 0.6128, 0.8636], ["N", 0.6463, 0.1282, 0.5857], ["Sn", 0.8752, 0.9401, 0.8435], ["Sn", 0.3753, 0.5521, 0.5919], ["O", 0.2304, 0.4906, 0.8914], ["Nb", 0.2345, 0.7694, 0.8427], ["N", 0.6422, 0.6664, 0.8803], ["N", 0.8084, 0.9371, 0.5413], ["O", 0.1515, 0.8646, 0.802], ["N", 0.6762, 0.2874, 0.4925], ["O", 0.4287, 0.9169, 0.7313], ["Sn", 0.0455, 0.9873, 0.6635], ["Sn", 0.4924, 0.3494, 0.4978], ["Nb", 0.0484, 0.2639, 0.7271], ["O", 0.417, 0.102, 0.7995], ["N", 0.9658, 0.3224, 0.966], ["O", 0.6023, 0.2051, 0.8546], ["N", 0.3584, 0.6966, 0.7284], ["O", 0.2811, 0.9871, 0.9557], ["N", 0.8536, 0.8896, 0.4381], ["Sn", 0.547, 0.7915, 0.5982], ["N", 0.8341, 0.876, 0.9725], ["Sn", 0.3042, 0.4494, 0.8387], ["N", 0.7388, 0.2008, 0.4677], ["O", 0.388, 0.384, 0.7833], ["O", 0.0047, 0.3126, 0.8772], ["Sn", 0.7815, 0.8026, 0.6764], ["O", 0.1596, 0.1608, 0.7659], ["Nb", 0.7834, 0.0196, 0.5915], ["O", 0.4577, 0.1674, 0.0029], ["O", 0.6913, 0.7248, 0.4613], ["Sn", 0.7761, 0.0078, 0.483], ["Sn", 0.5177, 0.0437, 0.6961], ["Nb", 0.0664, 0.23, 0.8326], ["O", 0.9939, 0.4239, 0.7172], ["O", 0.1571, 0.9075, 0.7149], ["N", 0.4577, 0.4582, 0.6991], ["O", 0.1751, 0.5544, 0.972], ["O", 0.1987, 0.6937, 0.4649], ["O", 0.26, 0.5471, 0.5438], ["Sn", 0.561, 0.0289, 0.8314], ["Sn", 0.7155, 0.8297, 0.921], ["O", 0.4869, 0.0407, 0.8932], ["Sn", 0.1243, 0.6185, 0.9181], ["O", 0.2391, 0.2736, 0.8344], ["O", 0.8597, 0.1747, 0.6215], ["O", 0.4463, 0.9382, 0.6517], ["O", 0.9988, 0.0728, 0.8462], ["Nb", 0.9008, 0.7725, 0.5851], ["N", 0.5621, 0.5753, 0.6209], ["N", 0.8911, 0.9261, 0.7809], ["O", 0.7097, 0.9815, 0.8729], ["O", 0.6693, 0.0539, 0.9607], ["O", 0.9184, 0.7213, 0.6399], ["O", 0.1012, 0.6783, 0.856], ["O", 0.9785, 0.0569, 0.4692], ["N", 0.8788, 0.3617, 0.4318], ["O", 0.1854, 0.8884, 0.6394], ["O", 0.187, 0.5189, 0.7866], ["Nb", 0.328, 0.2118, 0.7685], ["O", 0.1201, 0.1348, 0.9868], ["O", 0.462, 0.9355, 0.5663], ["O", 0.4714, 0.5749, 0.9474], ["N", 0.3637, 0.7398, 0.6152], ["O", 0.6523, 0.6524, 0.9932], ["N", 0.6674, 0.6768, 0.7041], ["O", 0.665, 0.9159, 0.7189], ["O", 0.8976, 0.1684, 0.7321], ["Nb", 0.6246, 0.1635, 0.9153], ["O", 0.5782, 0.8512, 0.805], ["Sn", 0.6404, 0.366, 0.8183], ["Nb", 0.8492, 0.3569, 0.4941], ["Nb", 0.8877, 0.3669, 0.9204], ["O", 0.7463, 0.3892, 0.5926], ["O", 0.952, 0.5378, 0.9039], ["N", 0.5357, 0.8213, 0.9518], ["Nb", 0.5228, 0.6997, 0.8369], ["Sn", 0.5424, 0.7706, 0.7432], ["O", 0.5043, 0.4401, 0.5545], ["O", 0.7073, 0.3916, 0.674], ["O", 0.2897, 0.0833, 0.5935], ["O", 0.2024, 0.8688, 0.5429], ["O", 0.2446, 0.7825, 0.9041], ["N", 0.9977, 0.3231, 0.7895], ["O", 0.1805, 0.2107, 0.4622], ["Sn", 0.588, 0.4827, 0.9118], ["N", 0.3976, 0.1797, 0.7146], ["Sn", 0.3188, 0.822, 0.6815], ["O", 0.7496, 0.4972, 0.5161], ["N", 0.9412, 0.2629, 0.5323], ["O", 0.4115, 0.209, 0.5255]]}, "definitions": "The barrier for holes is the channel's valence edge less the insulator's, and that for electrons is the insulator's conduction edge less the channel's. By our own rule, the glass's valence edge passes over one filled level for every 20 anions, which in oxides usually puts it 0.2 to 0.7 eV under the highest, and with nitrogen can put it further. Its conduction edge passes over up to as many empty levels that are spread over fewer than ten atoms.", "notes_on_the_results": {"why_null": "Most of this design's stacks have no gap, so charge can cross their interfaces and pin the line-up. The mean barriers are left null, as are those of each stack with no gap."}, "run_times": ["r²SCAN and HSE06 on the channel's crystal in our DFT code (8 atoms): 26 s on 16 vCPUs (Intel Xeon).", "melt, quench and vibrations of the glass with PET-MAD, 6 runs (108 atoms): 4,852 to 5,040 s each on 4 vCPUs (AMD EPYC).", "r²SCAN relaxation of the glass in our DFT code, 5 runs (108 atoms): 619 to 843 s each on 16 vCPUs (AMD EPYC, Intel Xeon).", "levels of the glass in our DFT code, once with HSE06 and twice with dielectric-dependent PBE0, 5 runs (108 atoms): 309 to 1,122 s each on 16 vCPUs (AMD EPYC, Intel Xeon).", "r²SCAN relaxation of the glass in our DFT code, with no result: 568 s on 16 vCPUs (AMD EPYC).", "melt and quench of the insulator on the channel with PET-MAD, 10 runs (224 atoms): 521 to 1,847 s each on 16 vCPUs (AMD EPYC, Intel Xeon).", "r²SCAN relaxation of the stack in our DFT code, 10 runs (224 atoms): 160 to 383 s each on 16 vCPUs (AMD EPYC, Intel Xeon)."]}